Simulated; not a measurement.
{"formula": "AlWO4", "space_group": "C2/m", "property": "barrier to an ion's migration", "of": {"ion": "O", "charge": -2, "mechanism": "vacancy", "path": "the easiest"}, "method": {"name": "HSE06 in a supercell, on paths from nudged elastic bands in the learned potential PET-MAD", "program": "The DFT code, with UPET 0.3.1 and ASE 3.30 for the paths", "known_error": "In our tests on 21 barriers of charged defects in insulators, nearly all of them vacancies, HSE06 missed the measured one by 0.16 eV on average and was too low in 17, where r²SCAN missed by 0.13 eV."}, "notes": ["The barrier is the least energy, above the lowest form of one isolated vacancy, at which the hops that were found join into an endless path. The energy to make the vacancy, its binding to other defects, and zero-point motion are left out.", "The potential's own values come from structures that the learned potential PET-MAD relaxed and DFT didn't. The potential was trained on r²SCAN, and has no notion of charge.", "HSE06 samples the supercell's whole zone with one special k-point.", "An element's sites are numbered in the order in which the structure lists them.", "Fixed settings of the search for hops, unless a run says otherwise: BFGS relaxes the defect's forms to 0.015 eV/Å or for 150 steps, whichever comes first. A band starts with 5 to 9 images between its ends, and has springs of 1 eV/Å² and the improved tangent. FIRE moves it to 0.3 eV/Å or for 25 steps, and then, with its top image climbing and looser limits for the others, to 0.04 eV/Å or for 80 steps. A band that passes a resting place is split there. A top image that hasn't settled is then moved on its own, by BFGS. A hop is given up if its ends relax to other places, if over 0.12 eV/Å is left on its top image, or if an atom jumps over 2.2 Å between images. In a larger cell BFGS relaxes each form and saddle to 0.01 eV/Å or for 110 steps, with a saddle kept from moving along its band. Any band still running 120 minutes into the search is stopped, and so is any relaxation at 180 minutes.", "Fixed settings of DFT's correction of a hop: it takes up to 10 quasi-Newton steps, which start from the potential's force constants and move no atom over 0.2 Å. They end once the next is predicted to change the energy by under 0.02 eV, or 0.06 after the last that is allowed, and that change is added. A saddle whose first forces reach 0.15 eV/Å (rms) is also tested by a step off it, if any step is left. HSE06 takes its own such steps after the semilocal functional's, from that one's geometry and force constants wherever it has settled the cell.", "The values leave out spin–orbit coupling.", "The remaining notes are on the crystal's structure and ground state.", "In our tests on oxides, the gap in r²SCAN with a U missed measured ones by 0.5 eV on average, and was about as often too wide as too narrow."], "caution": "Some of these results are doubtful; see the notes after them.", "values": {"barrier_eV": 1.26, "path_crosses_the_crystal": "along b", "hops_calculated_in_DFT": [{"between": "O3 and O3", "length_Å": 2.81, "direction": "along b", "saddle_above_the_lowest_form_eV": 1.24}, {"between": "O3 and O1", "length_Å": 2.71, "direction": "along ⟨221⟩", "saddle_above_the_lowest_form_eV": 1.26}, {"between": "O3 and O2", "length_Å": 2.78, "saddle_above_the_lowest_form_eV": 1.41}, {"between": "O3 and O1", "length_Å": 2.74, "saddle_above_the_lowest_form_eV": 1.53}], "energy_above_the_lowest_form_eV": {"O3": 0.0, "O1": 0.37, "O2": 0.42}, "neighbours_of_the_moving_ion": {"at_the_limiting_saddle": "1 W at 1.81 Å and 1 Al at 2.24 Å", "nearest_other_atom_there": "O at 2.43 Å", "nearest_W_there_had_they_not_moved": "1.60 Å", "nearest_W_when_it_is_on_its_lattice_site": "2 at 2.03 Å"}, "by_the_learned_potential_alone": {"barrier_without_size_correction_eV": 1.32, "energies_along_the_limiting_hop_without_size_correction_eV": [0.0, 0.41, 1.04, 1.32, 1.01, 0.54, 0.28], "limiting_hop_bows_by_Å": 0.2}}, "structure": {"cell": {"a": 9.114, "b": 5.726, "c": 4.563, "beta": 92.34}, "sites": [["Al", "4i", 0.2393, 0, 0.5107], ["W", "4g", 0, 0.272, 0], ["O", "4i", 0.0972, 0, 0.8008], ["O", "4i", 0.3849, 0, 0.2219], ["O", "8j", 0.1506, 0.2544, 0.3028]], "relaxed_in": "r²SCAN+U (U = 3 eV on W)", "starting_structure": "a measured one from the Crystallography Open Database"}, "ground_state": {"method": "r²SCAN+U", "program": "dft", "energy_above_hull_meV_per_atom": 0, "magnetic_order": "none"}, "notes_on_the_results": {"notes": ["The supercell has 72 atoms and repeats every 9.1 Å, with the crystal's lattice held. The vacancy is made by removing O²⁻, against a uniform background charge, so no polaron goes with it. The lattice is r²SCAN+U's, and HSE06's own could give another barrier. The potential has no notion of charge, so its own energies may be those of another charge.", "As the potential relaxes it in this supercell, without DFT, the vacancy is lowest at O3. It is 0.17 eV higher at O2 and 0.28 eV higher at O1.", "The barrier isn't corrected for the strain between the defect and its periodic copies, which is often worth 0.1 eV. The potential's correction, from a cell of 288 atoms (13.5 Å), wasn't applied, since the potential is too far from HSE06 here. By a sum over point charges, the charge's interaction with its copies makes the barrier too high by about 0.7 eV divided by the static permittivity, which wasn't calculated.", "For comparison, r²SCAN+U by the DFT code puts the limiting saddle 1.26 eV above the same form of the vacancy, in the same supercell, where HSE06 has 1.26.", "On the vacancy as r²SCAN+U had relaxed it, HSE06 found forces of 0.32 eV/Å (rms), and took 1 step, which moved atoms by up to 0.02 Å. On the saddle as r²SCAN+U had relaxed it, HSE06 found forces of 0.31 eV/Å (rms), and took 1 step, which moved atoms by up to 0.03 Å.", "HSE06's barrier was sought only for the easiest path. In the semilocal functional, the easiest path takes 1.26 eV, and joining hops into one network in all three directions takes 1.90 eV, by a calculation that rests partly on structures which only the potential relaxed.", "In the supercell the potential has 1.32 eV for the saddle that limits its own easiest path, and on the same structures, with no atom moved, a second potential, PET-OMat, has 1.42 eV.", "The search follows a limited number of forms and hops, and can miss a lower path. Of 22 candidate hops, 14 were followed to a saddle.", "The remaining notes are on the crystal's structure and ground state.", "One compound that might be among its lowest competing phases, W₈O₂₁ (from the Materials Project, space group Pbam, with 116 atoms in its primitive cell), went uncalculated, so the energy above the hull may be too low."]}, "run_times": {"this_property": ["HSE06 single point, 19 runs: from 10 s (12 atoms, 50 k-points) to 32 s (71 atoms, 1 k-point, charged cell) on 16 vCPUs (AMD EPYC), summing to 8.0 min.", "The learned potential PET-MAD, relaxations and nudged elastic bands for a vacancy's hops (71 atoms, at least 14 paths, minima and saddles relaxed again with 287 atoms): 14 min on 16 vCPUs (AMD EPYC).", "The learned potential PET-MAD, finite-difference Hessian to precondition DFT's steps, 7 runs (71 atoms): 49 to 81 s each on 4 vCPUs (AMD EPYC), summing to 8.6 min.", "r²SCAN+U single point, 21 runs (71 atoms, 1 k-point, charged cell): 10 to 36 s each on 4 vCPUs, summing to 6.7 min.", "Together these used 6.8 vCPU-hours."]}}